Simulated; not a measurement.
{"formula": "CaNi3", "space_group": "R-3m", "property": "vacancy", "of": {"defect": "Ni vacancy", "site": ["Ni", "6c", 0, 0, 0.3322], "charge": 0}, "method": {"name": "r²SCAN supercell, relaxed in a fixed cell", "program": "dft", "known_error": "In 25 pure metals the vacancy's energy was 0.3 eV from the measured one on average and up to 1.1 eV off; no alloy or metallic compound was checked, and of magnetic compounds only two oxides, whose O vacancies were 0.3 and 0.9 eV too high."}, "notes": ["It is in a ferromagnetic supercell of 48 atoms that repeats every 9.8 Å.", "In the compound the chemical potential of Ni is at most its element's, and wherever it is lower, the vacancy costs less by as much.", "An element's sites are numbered in the order in which the structure lists them.", "The remaining notes are on the crystal's structure and ground state.", "r²SCAN can give a metal moments that are too large, or that the real one lacks, and can choose the wrong order."], "caution": "The crystal's structure or ground state is in some doubt; see the notes after the results.", "values": {"formation_energy_with_its_atom_put_in_its_element_eV": 1.0, "the_same_with_no_atom_moved_eV": 1.12, "element_as": "ferromagnetic fcc Ni (space group Fm-3m)", "change_of_net_moment_muB": -0.3}, "structure": {"cell": {"a": 4.95, "c": 24.049}, "sites": [["Ca", "3a", 0, 0, 0], ["Ca", "6c", 0, 0, 0.1402], ["Ni", "3b", 0, 0, 0.5], ["Ni", "6c", 0, 0, 0.3322], ["Ni", "18h", 0.1654, 0.8346, 0.4137]], "relaxed_in": "r²SCAN", "starting_structure": "a calculated one from the Materials Project"}, "ground_state": {"method": "r²SCAN", "program": "dft", "energy_above_hull_meV_per_atom": 0, "magnetic_order": "ferromagnetic", "kind_of_order_is_decided_in_this_method": false}, "notes_on_the_results": {"notes": ["Of the sites that DFT relaxed, the cheapest is Ni2.", "Relaxing moves the nearest atoms: 9 Ni by 0.02 Å outwards on average; 3 Ca by 0.12 Å inwards.", "A learned potential (PET-OMat) gave DFT its first guesses, and found no other low minimum by pushing the atoms around this vacancy. Also relaxed: Ni1, 0.22 eV higher (its largest move is Ni's 0.11 Å); Ni3, 0.43 eV higher (its largest move is Ca's 0.14 Å). That comparison is only on the relaxation's coarser k-points.", "The remaining notes are on the crystal's structure and ground state.", "The magnetic order is undecided, since the lowest states are too close to rank with confidence."]}, "run_times": {"this_property": ["The learned potential PET-OMat, relaxations of a supercell with a vacancy (47 atoms, 3 defect positions): 31 s on 16 vCPUs (Intel Xeon).", "r²SCAN relaxation in a fixed cell, 4 runs (3×3×3 k-mesh, spin-polarised, 4 steps): from 40 s to 2.5 min (both of those: 47 atoms) on 16 vCPUs (AMD EPYC), summing to 5.0 min.", "r²SCAN single point, 5 runs (spin-polarised): from 20 s (12 atoms, 864 k-points) to 3.4 min (47 atoms, 6×6×6 k-mesh) on 16 vCPUs (AMD EPYC), summing to 5.9 min.", "r²SCAN single point (12 atoms, 108 k-points, spin-polarised): 15 s on 4 vCPUs (AMD EPYC).", "Together these used 3.1 vCPU-hours.", "Its runs, timed or not, include those on the perfect crystal, but not any shared ones behind its element's energy."]}}